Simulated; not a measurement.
{"formula": "AgBiSCl2", "space_group": "Cmcm", "property": "point defect", "of": {"defect": "Ni on Bi's site"}, "method": {"name": "r²SCAN supercell at one k-point, searched from several starting structures in PBEsol, corrected for its size, and set against HSE06's band edges", "program": "VASP 6.6.1, with our DFT code for the band edges and the permittivity, and pydefect 0.10.1 for the correction", "known_error": "Twenty-nine levels of Ti to Cu, nearly all in tetrahedral semiconductors, were 0.2 eV from measured ones on average, but both in gaps of over 3.5 eV were 0.8 too high; formation energies were 0.5 eV off for Schottky and Frenkel pairs, nearly all in halides, and a like calculation of neutral oxygen vacancies was 0.8 eV off."}, "notes": ["Where Ni has a partly filled d or f shell, its levels are less sure, since r²SCAN misplaces such a shell.", "The remaining notes are on the crystal's structure and ground state.", "r²SCAN puts Cu's and Ag's filled d levels too high, so such a compound's gap is typically 1 to 2 eV too narrow, and can close.", "With spin–orbit coupling a gap in r²SCAN is usually too narrow, so it needn't be nearer the real one than the gap without."], "caution": "Some of these results are doubtful; see the notes after them.", "values": {"host_band_gap_eV": 1.96, "stable_charges": [0, -1, -2], "transition_levels": [{"charges": "0/-1", "above_valence_band_eV": 0.26, "below_conduction_band_eV": 1.7}, {"charges": "-1/-2", "above_valence_band_eV": 1.32, "below_conduction_band_eV": 0.64}], "formation_energy_with_fermi_level_at_valence_band_top_eV": {"0": 1.85, "-1": 2.11, "-2": 3.44, "-3": 5.69}, "formation_energy_with_fermi_level_in_mid_gap_eV": 1.13, "growth_for_these_energies": {"favours_the_defect": "most", "chemical_potentials_from_elements_at_0_K_eV": {"Ni": -0.82, "Bi": -1.08}, "in_equilibrium_with": ["Cl₂ gas at 1000 K and 1 bar", "solid Ag₅S₂Cl (structure by analogy)", "solid NiCl₂ from the Materials Project", "solid NiS₂ from the Materials Project"]}, "unpaired_electrons": {"0": 1, "-1": 2, "-2": 1}, "capture_of_a_carrier": {"charge_before": -2, "captures": "hole", "zero_phonon_line_eV": 1.33, "relaxation_energy_eV": 0.54, "mean_phonon_energy_meV": 10, "huang_rhys_factor": 53.9, "classical_barrier_to_nonradiative_capture_eV": 0.28, "emission_peak_if_radiative_eV": 0.78, "emission_width_at_300_K_eV": 0.4}}, "structure": {"cell": {"a": 4.022, "b": 13.846, "c": 8.741}, "sites": [["Ag", "4a", 0, 0, 0], ["Bi", "4c", 0, 0.2911, 0.25], ["S", "4c", 0, 0.9186, 0.25], ["Cl", "8f", 0, 0.3427, 0.5614]], "relaxed_in": "r²SCAN", "starting_structure": "a measured one from the Crystallography Open Database"}, "ground_state": {"method": "r²SCAN", "program": "our DFT code", "energy_above_hull_meV_per_atom": 0, "magnetic_order": "none"}, "notes_on_the_results": {"notes": ["Charges from +3 to −3 were calculated, in a supercell of 50 atoms whose images lie 11.3 Å apart. There, at one mean-value k-point, away from Γ, VASP relaxed 35 defect structures with PBEsol, and then, with r²SCAN, the best at each charge that the defect held. A relaxation stops, often at its first step in the second functional, once it is predicted to gain under 4 meV more in the first or 8 meV in the second, and that gain is counted. One that runs out of steps may have up to 50 meV left. The size correction (after Kumagai and Oba) uses a static permittivity taken as 14 to 166 by axis. In our DFT code's perturbation theory with r²SCAN a polar vibration is too near zero in frequency to fix the permittivity, and that vibration is taken as real and very soft.", "Aligned by the mean electrostatic potential, HSE06's valence-band top lies 0.55 eV below r²SCAN's, and its conduction-band bottom 0.13 eV above r²SCAN's, whose gap is 1.28 eV with the supercell's settings. These values leave out spin–orbit coupling, which narrows the ground state's gap by 0.39 eV. Unless it is said below, a deep level stays put while those edges move, so its depth changes by that edge's shift.", "No positive state was found to be stable in the gap (though the crossing (+1/0) lies only 0.06 eV inside the valence band).", "At a charge of −1, with two unpaired electrons and 81% of the atoms' spin on one Ni, it has 2 S at 2.28 Å and 2 Cl at 2.40 Å, where Bi had 2 S at 2.68 Å and 6 Cl at 2.81 to 3.19 Å (of which 4 Cl are now 3.80 to 3.84 Å away), and lies 0.7 Å off the site. At a charge of −2, with one unpaired electron and 89% of the atoms' spin on one Ni, it has 2 S at 2.20 Å and 1 Cl at 2.25 Å, where Bi had 2 S at 2.68 Å and 6 Cl at 2.81 to 3.19 Å (of which 5 Cl are now 3.66 to 4.51 Å away), and lies 1.5 Å off the site. At a charge of 0, with one unpaired electron and 67% of the atoms' spin on four Ag, two S and two Cl, it has 2 S at 2.20 Å and 2 Cl at 2.20 Å, where Bi had 2 S at 2.68 Å and 6 Cl at 2.81 to 3.19 Å (of which 4 Cl are now 4.11 to 4.17 Å away), and lies 1.4 Å off the site, and 2 Cl atoms have moved 0.7 Å off their sites.", "At a charge of +3 it or the atoms near it can rearrange, but the best such structure that was found misses being stable by 0.28 eV where it comes nearest: it has 2 S at 2.24 Å and 3 Cl at 2.32 to 2.35 Å, where Bi had 2 S at 2.68 Å and 6 Cl at 2.81 to 3.19 Å (of which 3 Cl are now 3.89 to 4.22 Å away), and lies 1.0 Å off the site.", "At a charge of −2 the defect can capture a hole from the valence-band top, which frees 1.33 eV. The atoms then move, by 9.8 amu^½ Å in mass-weighted distance, and give 0.54 eV to phonons, so the emission peaks at 0.78 eV. Of that relaxation, 0.24 eV is the correction for the cell's size, mostly for the ions' polarisation beyond it. The motion and its forces are only those within the cell. By the forces that set off that motion, the phonons' mean energy is 10 meV, and so the Huang–Rhys factor is 54. That makes the band 0.17 eV wide at half its height in the cold, and 0.40 eV at 300 K. The two states' parabolas cross 0.28 eV up, which is the classical barrier to capture without light. Any error in HSE06's gap passes into these energies. Stiff modes rule the phonons' mean energy, so the Huang–Rhys factor is a lower bound. This isn't the light of a transition within Ni's own d or f shells, which wasn't calculated. The hole is taken from its band's edge, though by this method it first traps itself in this crystal, by perhaps 0.19 eV, which would lower the zero-phonon line by as much. In our tests in GaN, this method's emission peaks were 0.15 to 0.9 eV too low.", "These numbers aren't settled, and are only for information. With the Fermi level at the valence-band top, the formation energy came out at 2.13 eV at a charge of +3 and 1.91 eV at +1.", "Cl₂ is taken as no richer than at 1000 K and 1 bar, and all else is at 0 K. With the Fermi level less than 0.24 eV below the conduction-band bottom its energy is below zero, so it would form until it had pushed the Fermi level back.", "The level (0/−1) lies inside r²SCAN's own valence band, and would leave the gap if it moved with that edge to HSE06's. Only the nearest neighbours are listed, so longer bonds may be left out."]}, "run_times": {"this_property": ["Our DFT code, r²SCAN single point, 2 runs (10 atoms): 8 s (40 k-points) and 18 s (162 k-points) on 4 vCPUs (AMD EPYC).", "Our DFT code, HSE06 single point with band energies (10 atoms, 81 k-points, bands at 2 k-points): 68 s on 16 vCPUs (AMD EPYC).", "Our DFT code, r²SCAN single point with band energies (10 atoms, 96 k-points, bands at 4 k-points): 12 s on 4 vCPUs (Intel Xeon).", "Our DFT code, r²SCAN DFPT Γ-point phonons, permittivity and Born charges with their ground state (10 atoms, 120 k-points, further k-points of its own for the field's response): 61 s on 16 vCPUs (AMD EPYC).", "Our DFT code, r²SCAN DFPT Γ-point phonons with their ground state (10 atoms, 400 k-points): 73 s on 16 vCPUs (AMD EPYC).", "pydefect, finite-size charge corrections, 39 runs: 2 to 3 s each on 4 vCPUs, summing to 87 s.", "Its runs, timed or not, include those on the perfect crystal, and any on an element, but not those behind its hull of competing phases."]}}